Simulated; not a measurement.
{"formula": "LuPdIn", "space_group": "P-62m", "property": "orbital make-up of the electronic states", "method": {"name": "r²SCAN, with Löwdin's projections of the states", "program": "our DFT code", "known_error": "In our tests on 61 crystals, our DFT code and VASP agreed within 0.05 eV on a centre and 1 point on a share nine times in ten, but another choice of orbitals often changes a share by 10 to 60% of itself, and typically moves a centre by 0.1 eV, or by 0.3 for an early metal's d and 0.7 for a metal's p."}, "notes": ["Our DFT code projects the states on free atoms' orbitals, made orthogonal by Löwdin's method, and our own script averages over energy, so counts and shares are approximate.", "A shell's centre is the mean energy of the middle 80% of its filled states, over all its element's atoms, and its marks are the means around their 10% and 90% points. Its count includes its share of the bonds, so a formally empty shell has one too.", "Energies are from the Fermi level, and states are counted down to −12 eV, or −17 for Lu 5d, In 5s and In 5p. A shell may have gaps between its marks, so its centre is a mean and needn't be a level. Weight in a distant band can pull a mark far out, and the centre too.", "Densities of states are of both spins, and are converged to about 5%, except beside narrow peaks and in dips. Those at the Fermi level are averaged over about 0.1 eV, so beside a steep edge they take in its tail.", "The rest of the states lies in shells that aren't named, such as most elements' outer s, or in no orbital, as between the atoms. Most metals' empty p shells aren't projected on, so their neighbours' counts and shares take in part of that weight.", "The d shell of Lu is wide enough to take in part of the neighbours' states, so its weight in the filled states and at the Fermi level can be too high.", "r²SCAN puts Lu's filled 4f levels too high, so their centre is too shallow.", "These states are calculated without spin–orbit coupling, which would split In 5p and Lu 4f."], "caution": "The crystal's structure or ground state is in some doubt; see the notes after the results.", "values": {"filled_shells": {"Lu 5d": {"electrons_per_atom": 2.0, "centre_eV": -2.52, "lower_mark_eV": -6.0, "upper_mark_eV": -0.3}, "Lu 4f": {"electrons_per_atom": 14.0, "centre_eV": -5.16, "lower_mark_eV": -5.2, "upper_mark_eV": -5.1}, "Pd 4d": {"electrons_per_atom": 9.3, "centre_eV": -3.42, "lower_mark_eV": -4.4, "upper_mark_eV": -2.4}, "In 5s": {"electrons_per_atom": 1.1, "centre_eV": -5.95, "lower_mark_eV": -7.9, "upper_mark_eV": -1.8}, "In 5p": {"electrons_per_atom": 2.3, "centre_eV": -2.55, "lower_mark_eV": -5.7, "upper_mark_eV": -0.3}}, "states_at_the_fermi_level_per_eV_per_atom": 0.7, "mean_states_per_eV_per_atom_in_ranges_from_the_fermi_level": {"−1.5 to 0 eV": 0.5, "−0.3 to 0 eV": 0.61, "0 to 0.3 eV": 0.52, "0 to 1.5 eV": 0.37}, "shares_at_the_fermi_level_percent": {"Lu 5d": 46, "In 5p": 34, "Pd 4d": 8, "In 5s": 2, "the rest": 10}, "states_at_the_fermi_level_per_eV_per_atom_of_its_element": {"Lu 5d": 0.97, "Lu 4f": 0.003, "Pd 4d": 0.17, "In 5s": 0.035, "In 5p": 0.7}}, "structure": {"cell": {"a": 7.716, "c": 3.617}, "sites": [["Lu", "3f", 0.4033, 0, 0], ["Pd", "1a", 0, 0, 0], ["Pd", "2d", "1/3", "2/3", 0.5], ["In", "3g", 0.7334, 0, 0.5]], "relaxed_in": "r²SCAN", "starting_structure": "a calculated one from the Materials Project"}, "ground_state": {"method": "r²SCAN", "program": "our DFT code", "energy_above_hull_meV_per_atom": 0, "magnetic_order": "none"}, "notes_on_the_results": {"notes": ["Within 1.5 eV of the Fermi level the density of states, per eV and atom and averaged over about 0.1 eV, is highest (0.70) at the Fermi level. It stays above half of that from −1.43 to +0.47 eV. Within 1.5 eV of the Fermi level it is lowest (0.21) at +0.90 eV.", "The remaining notes are on the crystal's structure and ground state.", "Learned potentials relaxed some other structures of this formula and put them higher, and DFT didn't calculate them, so one may still be lower."]}, "run_times": {"this_property": ["Our DFT code, r²SCAN single point with density of states (9 atoms, 360 k-points, 1,800-point k-mesh for the density of states): 38 s on 16 vCPUs (AMD EPYC)."]}}